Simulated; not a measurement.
{"formula": "YCuSnSe3", "space_group": "Cmcm", "property": "effective masses", "method": {"name": "r²SCAN without spin–orbit coupling or phonons, as the bare bands' conductivity masses, averaged over each edge's carriers at 300 K", "program": "The DFT code and BoltzTraP2 26.3.1", "known_error": "In our tests against HSE06 with spin–orbit coupling, r²SCAN's mean masses were 8% off for the electrons of 12 semiconductors and 13% off for the holes of nine, which were mostly too light."}, "notes": ["A carrier's mass is the harmonic mean over directions.", "The distance to the next band is the least at one k-point, among the states within 0.1 eV of the edge.", "Spin–orbit coupling on its heavy atoms can change the masses markedly.", "Coordinates of k are in the reciprocal axes of the conventional cell.", "The remaining notes are on the crystal's structure and ground state.", "r²SCAN puts Cu's and Ag's filled d levels too high, so such a compound's gap is typically 0.6 to 1.1 eV too narrow, and can close."], "caution": "Some of these results are doubtful; see the notes after them.", "structure": {"cell": {"a": 4.017, "b": 13.418, "c": 10.585}, "sites": [["Y", "4a", 0, 0, 0], ["Cu", "4c", 0, 0.4715, 0.25], ["Sn", "4c", 0, 0.7622, 0.25], ["Se", "4c", 0, 0.0823, 0.25], ["Se", "8f", 0, 0.3582, 0.0697]], "relaxed_in": "r²SCAN", "starting_structure": "a calculated one from the Open Quantum Materials Database"}, "values": {"electron_mass_mₑ": 0.56, "electron_masses_by_direction_mₑ": {"along b": 0.44, "along a": 0.45, "along c": 1.1}, "electron_density_of_states_mass_mₑ": 2.2, "effective_density_of_conduction_states_at_300_K_per_cm3": 8.4e+19, "conduction_bottom_at": "zone-boundary point k = (0.5, 0.5, 0)", "distance_to_the_next_conduction_band_eV": 0.2, "hole_mass_mₑ": 1.0, "hole_masses_by_direction_mₑ": {"along a": 0.62, "along b": 0.99, "along c": 2.9}, "hole_density_of_states_mass_mₑ": 2.9, "effective_density_of_valence_states_at_300_K_per_cm3": 1.3e+20, "valence_top_at": "near k = (0.13, 0, 0)", "distance_to_the_next_valence_band_eV": 0.0}, "ground_state": {"method": "r²SCAN", "program": "dft", "energy_above_hull_meV_per_atom": 47, "magnetic_order": "none"}, "notes_on_the_results": {"notes": ["HSE06 puts the conduction bottom near k = (0.37, 1, 0), so the electrons' masses may differ from these."]}, "run_times": {"this_property": ["r²SCAN single point with band energies, 2 runs (12 atoms, 48 k-points): 13 s (bands at 2 k-points) and 19 s (bands at 48 k-points) on 4 vCPUs (AMD EPYC).", "r²SCAN single point with band energies, 5 runs (12 atoms, 48 k-points): from 14 s (bands at 320 k-points) to 18 s (bands at 255 k-points) on 16 vCPUs (AMD EPYC), summing to 80 s.", "BoltzTraP2, band interpolation and Boltzmann transport (12 atoms, 6 bands, 778 irreducible k-points): 25 s on 4 vCPUs (AMD EPYC).", "Together these used 25 vCPU-minutes."]}}